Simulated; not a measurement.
{"material": "amorphous Si₄₅Ta₄₃Y₁₂ oxide", "family": "silicate, aluminate and oxynitride glasses", "design": {"Al": 0, "Mg": 0, "Sr": 0, "La": 0, "Y": 12, "Sc": 0, "Ta": 43, "Ti": 0, "nitrogen": 0}, "nominal_atomic_percent": {"Si": 14.26, "Ta": 13.63, "Y": 3.8, "O": 68.3}, "method": "A learned potential (a NEP fitted to r²SCAN) cooled 16 melts of about 401 atoms from 3631 K at 7 K/ps in LAMMPS. Anions were kept from pairing in the melts, and any percentage of N in the name is of the anions. The densities and neighbours are the potential's, at 300 K, over the 16 that stayed amorphous. The mean coordination counts the anions around a cation, which lie within 2.1 Å of Si, 2.6 Å of Ta and 3 Å of Y. The neighbours are counted in the same way. The rest are means over small cells, which the potential quenched faster. r²SCAN in the DFT code relaxed the atoms without spin, in a cell whose volume the potential had set, and HSE06 was run on the result. A gap lies between a cell's highest filled and lowest empty levels at Γ, so tail and defect states count. The formation energy is from the elements' crystals and O₂ and N₂ molecules, with no correction. The quench is many orders of magnitude faster than any real melt's, and the glass has no hydrogen or pores, so a deposited film may be denser or lighter. This composition may crystallise or unmix when it is really melted.", "check_against_measurements": {"summary": "This method's density was compared with 56 measurements on bulk silicate, aluminate and oxynitride glasses, of which 23 were new after the potential's last refit. It was 4% low on average and 11% low at worst, in the only glass with Ta, and a change between two glasses was off by 3.7% (root mean square). Only one glass had Ti, and every one with nitrogen also had Mg, Sr, Sc, Y or La. The number density is the same quantity over the known mean mass, so it has the same errors. No deposited film was compared, and nor was any gap, formation energy or coordination number.", "properties": {"density": {"bar": "met", "least_change_taken_as_resolved": "8%"}, "number density": {"bar": "met", "least_change_taken_as_resolved": "8%"}}}, "density_g_per_cm3": {"mean": 4.747, "standard_error": 0.023}, "atoms_per_nm3": {"mean": 66.483, "standard_error": 0.313}, "mean_coordination": {"mean": 4.921, "standard_error": 0.015}, "formation_energy_ev_per_atom": {"mean": -3.017, "standard_error": 0.005}, "r2scan_gap_ev": {"mean": 3.952, "standard_error": 0.093}, "hse06_gap_ev": {"mean": 5.076, "standard_error": 0.092}, "each_glass_density_g_per_cm3": [4.858, 4.828, 4.765, 4.749, 4.687, 4.768, 4.689, 4.89, 4.609, 4.874, 4.726, 4.69, 4.554, 4.772, 4.741, 4.745], "neighbours": {"Si": {"O": {"number": 4.008, "distance_angstrom": 1.628}}, "Ta": {"O": {"number": 5.432, "distance_angstrom": 1.977}}, "Y": {"O": {"number": 6.516, "distance_angstrom": 2.367}}}, "small_cells": {"asked": 6, "relaxed": 6, "with_hse06": 6, "whose_relaxation_ended_early": 0, "with_crystalline_order": 0}, "run_times": ["a learned potential's quench at 7 K/ps in LAMMPS, 4 melts to a run, 4 runs (400 to 401 atoms): 2,789 to 3,239 s each on 4 vCPUs (AMD EPYC, Intel Xeon).", "a learned potential's quench of 6 small cells in LAMMPS (79 atoms): 164 s on 4 vCPUs (AMD EPYC).", "r²SCAN relaxation, 6 runs (79 to 82 atoms): 40 to 211 s each on 16 vCPUs (AMD EPYC, Intel Xeon).", "r²SCAN single point, 6 runs (79 to 82 atoms): 8 to 11 s each on 16 vCPUs (Intel Xeon).", "HSE06 single point, 6 runs (79 to 82 atoms): 23 to 41 s each on 16 vCPUs (Intel Xeon)."]}